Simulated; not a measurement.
{"formula": "Y2FeRuSi2", "space_group": "P-4m2", "property": "relaxed structure and formation energy", "method": {"name": "r²SCAN", "program": "dft", "known_error": "On magnetic metals in our tests, it missed measured formation enthalpies by 0.08 eV per atom and volumes by 2% on average. Its competing phases and elements may have used any of our builds. Put on one zero, their energies agreed within 0.13 meV per atom in nine of ten, but about one magnetic run in fifty ended in another state."}, "notes": ["A learned potential took the relaxation's first steps, and DFT finished it. No distortion of lower symmetry was looked for, except any that an order of spins or orbitals brings, so the crystal may be unstable against one.", "The hull is built from a list of measured and predicted phases of these elements, in the same method. Most of those were relaxed by a learned potential and then loosely by DFT, which in a few left the potential's cell as it was.", "In our tests the cohesive energies of 22 transition metals missed by 0.4 eV per atom on average, and a compound carries its elements' errors in proportion.", "The states at the Fermi level are averaged over about 0.1 eV.", "Our list of phases has no other structure of this formula, so none was compared.", "r²SCAN puts the magnetic metals Cr, Fe and Co too low in energy beside many of their compounds, so one that has been made can seem unstable, most of all where that element is among its competing phases. In our tests, the formation energies of CoSb, Co₂P, Zr₂Co, HfCo₂, FeGe, FeSi and Cr₃Si lay about 0.1 to 0.2 eV per atom above measured ones, but those of Pt's alloys with Cr or Fe (CrPt₃, FePt, FePt₃ and Fe₃Pt) lay about as far below.", "r²SCAN can give a metal moments that are too large, or that the real one lacks, and can choose the wrong order."], "caution": "Some of these results are doubtful; see the notes after them.", "values": {"formation_energy_eV_per_atom": -0.695, "energy_above_hull_meV_per_atom": 72, "cohesive_energy_eV_per_atom": 5.45, "band_gap_eV": 0.0, "states_at_fermi_level_per_eV_per_atom": 0.47, "unenhanced_sommerfeld_coefficient_mJ_per_K2_per_mol_of_atoms": 1.11, "density_g_per_cm3": 5.83, "volume_Å3_per_atom": 18.54, "magnetic_order": "ferrimagnetic", "kind_of_order_is_decided_in_this_method": true, "net_moment_μB_per_formula_unit": 0.3, "dimensions_of_bonding": 3, "is_polar": false, "nearest_neighbours_Å": {"Fe–Si": 2.44, "Ru–Si": 2.44, "Y–Si": 2.95}, "neighbours": {"Y": "5 Si (4 at 2.95 and 1 at 3.30 Å), 2 Fe at 3.08 Å, 2 Ru at 3.08 Å and 4 Y at 3.67 Å [1 more Si at 3.78 Å]", "Fe": "4 Si at 2.44 Å, 4 Ru at 2.80 Å and 4 Y at 3.08 Å", "Ru": "4 Si at 2.44 Å, 4 Fe at 2.80 Å and 4 Y at 3.08 Å", "Si": "2 Fe at 2.44 Å, 2 Ru at 2.44 Å and 5 Y (4 at 2.95 and 1 at 3.30 Å) [1 more Y at 3.78 Å]"}, "shortest_distances_of_other_pairs_Å": {"Fe–Fe": 3.96, "Ru–Ru": 3.96, "Si–Si": 3.96}, "lowest_mixture_of_other_formulas": [{"formula": "Y2RuSi2", "space_group": "C2/m", "share_of_atoms": 0.833, "formation_energy_eV_per_atom": -0.921, "structure_is_by_analogy": true}, {"formula": "Fe", "share_of_atoms": 0.167}], "energy_above_that_mixture_meV_per_atom": 72}, "structure": {"cell": {"a": 3.965, "c": 7.079}, "sites": [["Y", "2g", 0, 0.5, 0.3324], ["Fe", "1a", 0, 0, 0], ["Ru", "1b", 0.5, 0.5, 0], ["Si", "2g", 0, 0.5, 0.7984]], "relaxed_in": "r²SCAN", "before_relaxation": {"source": "a calculated one from the Open Quantum Materials Database", "space_group": "P-4m2", "cell": {"a": 4.109, "c": 6.572}, "sites": [["Y", "2g", 0, 0.5, 0.3211], ["Fe", "1a", 0, 0, 0], ["Ru", "1b", 0.5, 0.5, 0], ["Si", "2g", 0, 0.5, 0.8149]]}}, "notes_on_the_results": {"notes": ["The formation energy is relative to hcp Y (ferromagnetic in r²SCAN, unlike the real metal; the moments lower that metal by about 40 meV per Y atom), ferromagnetic bcc Fe, hcp Ru and diamond Si.", "In its magnetic order, a distortion shifts atoms by up to 0.04 Å, which is averaged out in the structure that is given."]}, "run_times": {"relaxation_and_ground_state": ["The learned potential PET-OMat, first guess at the structure, which DFT may not use (6 atoms): 9 s on 4 vCPUs (AMD EPYC).", "r²SCAN single point, 24 runs: from 10 s (6 atoms, 384 k-points, light settings) to 55 s (12 atoms, 192 k-points, spin-polarised, light settings) on 4 vCPUs (AMD EPYC), summing to 12 min.", "r²SCAN single point, 8 runs (12 atoms, spin-polarised): from 11 s (192 k-points, light settings) to 40 s (400 k-points) on 16 vCPUs (AMD EPYC), summing to 2.9 min.", "r²SCAN relaxation, 7 runs (spin-polarised): from 13 s (6 atoms, 384 k-points, 7 steps) to 1.7 min (12 atoms, 144 k-points, 12 steps) on 16 vCPUs (AMD EPYC), summing to 4.4 min.", "r²SCAN single point with band energies (12 atoms, 400 k-points, bands at 197 k-points, spin-polarised): 59 s on 16 vCPUs (AMD EPYC).", "Together these used 3.0 vCPU-hours."]}}